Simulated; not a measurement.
{"material": "amorphous Ga₂₈Sb₂₇Te₃₉Se₆", "nominal_atomic_percent": {"Ga": 28.0, "Sb": 27.0, "Se": 6.0, "Te": 39.0}, "how_its_cells_were_made": "A learned potential (a NEP) cooled 6 melts of about 100 atoms (starting temperature 1200 K) at 0.7 K/ps, under 0.3 GPa, and another, PET-MAD, annealed them. VASP, in r²SCAN+rVV10 without spin, then relaxed each glass's atoms and volume at 0 K. The melts were cooled under a load, which was chosen to bring six trial glasses near their measured densities. So fast a quench leaves more disorder than a real glass has, and the composition may really crystallise or unmix.", "cell": "Number 4 of 6. One cell's values scatter about the glass's.", "atoms_in_the_cell": {"Ga": 29, "Sb": 27, "Se": 6, "Te": 40}, "structure": {"method": "A learned potential's quench, last relaxed in r²SCAN+rVV10 by our DFT code.", "cubic_cell_side_angstrom": 14.794, "positions_angstrom": {"Ga": [[6.02, 9.47, 6.51], [8.81, 10.53, 0.28], [0.56, 11.92, 1.05], [12.45, 5.04, 8.94], [11.25, 14.03, 8.57], [13.9, 5.49, 5.02], [2.25, 7.69, 5.55], [6.05, 9.57, 12.32], [8.93, 1.89, 2.55], [1.21, 9.03, 13.2], [5.16, 5.32, 6.74], [13.82, 9.31, 4.85], [11.64, 8.24, 3.05], [2.95, 1.24, 2.98], [14.69, 4.11, 9.44], [12.01, 6.63, 13.68], [8.01, 10.24, 9.69], [8.91, 6.34, 11.02], [12.55, 8.08, 11.83], [12.38, 14.62, 1.43], [9.04, 5.87, 0.67], [3.61, 13.7, 1.36], [8.07, 13.19, 7.09], [2.2, 3.54, 11.8], [12.94, 11.36, 13.67], [12.64, 3.74, 1.64], [14.64, 0.91, 10.22], [5.67, 6.9, 3.26], [11.34, 11.67, 5.34]], "Sb": [[5.92, 3.95, 9.0], [10.36, 3.1, 9.65], [0.28, 8.82, 8.75], [6.61, 1.51, 4.01], [1.54, 12.63, 8.14], [10.1, 0.69, 13.05], [5.19, 3.89, 13.88], [1.98, 11.31, 12.07], [6.13, 5.43, 11.51], [9.94, 7.79, 5.03], [1.45, 0.61, 0.95], [3.3, 7.71, 14.33], [3.18, 4.12, 5.36], [2.69, 10.29, 9.37], [8.24, 2.21, 11.46], [12.29, 2.0, 5.86], [8.54, 5.06, 8.63], [4.3, 13.3, 5.55], [14.55, 11.3, 10.05], [8.63, 9.8, 3.31], [5.73, 13.71, 3.08], [7.39, 13.33, 14.74], [4.73, 13.12, 13.76], [5.85, 0.72, 6.71], [8.74, 13.07, 12.17], [4.63, 3.27, 3.04], [3.22, 1.85, 7.07]], "Se": [[14.54, 13.88, 2.4], [13.9, 7.33, 3.4], [5.9, 11.79, 7.15], [0.68, 6.17, 6.65], [14.63, 2.89, 11.67], [12.08, 10.45, 11.65]], "Te": [[12.85, 13.48, 6.51], [11.27, 7.27, 9.67], [3.03, 6.92, 3.14], [5.33, 10.46, 14.66], [11.64, 4.91, 6.34], [10.12, 4.33, 2.55], [4.3, 7.63, 11.63], [0.25, 7.39, 11.33], [9.77, 1.25, 7.58], [12.54, 10.86, 3.11], [5.8, 11.35, 10.45], [9.98, 4.93, 13.11], [1.27, 10.14, 5.73], [7.12, 5.53, 4.94], [12.88, 1.84, 14.71], [5.9, 9.55, 3.86], [11.81, 9.33, 6.61], [9.95, 11.73, 8.64], [7.98, 8.44, 7.82], [2.7, 11.42, 2.32], [14.24, 3.25, 3.7], [10.85, 0.42, 3.52], [10.57, 8.06, 0.66], [3.96, 1.75, 12.47], [14.58, 1.98, 7.77], [6.58, 6.69, 0.74], [8.6, 8.88, 11.96], [1.8, 0.36, 5.12], [7.85, 1.41, 0.14], [2.17, 14.5, 10.2], [12.4, 14.45, 10.87], [13.88, 5.56, 0.26], [11.03, 12.64, 0.15], [7.14, 14.66, 10.43], [2.52, 4.89, 14.18], [14.22, 9.54, 0.33], [8.92, 12.29, 4.56], [2.44, 4.76, 9.53], [4.15, 7.78, 7.39], [0.16, 13.11, 13.48]]}}, "density": {"method": "The volume that VASP's r²SCAN+rVV10 gave after the learned potential's quench.", "known_error": "It was about 4% under the measured density in 32 chalcogenide glasses and films.", "g_per_cm3": 5.58}, "thermal_conductivity": {"method": "Calculated by the harmonic theory of Allen and Feldman, in r²SCAN+rVV10 without spin, by our plane-wave PAW DFT code. That relaxed the cell's atoms again at its volume, to 0.003 eV/Å, and found its force constants by perturbation theory, at 420 eV and Γ. They were interpolated to 4×4×4 wavevectors. The long-ranged forces of the Born charges are left out in this cell, where the filled and empty levels at that k-point, which may be a defect's, lie within 0.5 eV, and the levels there are smeared by 0.05 eV. A mode's diffusivity sums its couplings to the others by the heat flux, and we gave that sum's delta function a Gaussian's standard deviation of 0.33 meV, which is four spacings of the lower half of the modes. The modes have Bose–Einstein statistics, and the structure is frozen at every temperature. Anharmonicity, the long free paths of sound waves, any electrons' heat and a film's interfaces are left out.", "known_error": "It usually reads low, and it failed its check on changes. For about 35 chalcogenide glasses and films at room temperature, it gave a median of about 0.75 of the measured value, and 0.6 to 1.15 for eight in ten. Most bulk selenides read about 0.7, as did Ge₂Sb₂Te₅, the best-measured film, while one laboratory's films and two Te-rich glasses mostly read high. It followed the changes among bulk Ge–Ga–Se glasses, but among like tellurides it did worse than assuming none. Other temperatures are unchecked, and many such glasses soften or crystallise below 600 K.", "at_300_k_w_per_m_k": 0.143, "along_x_y_and_z_at_300_k_w_per_m_k": [0.15, 0.147, 0.133], "by_temperature_w_per_m_k": {"100 K": 0.134, "150 K": 0.14, "200 K": 0.142, "250 K": 0.143, "300 K": 0.143, "400 K": 0.144, "500 K": 0.144, "600 K": 0.144}}, "run_times": ["r²SCAN+rVV10 relaxation, perturbation theory and Allen–Feldman sums in our DFT code (102 atoms): 4,456 s on 16 vCPUs (AMD EPYC)."]}